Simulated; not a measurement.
{"formula": "CaY5Zn4", "space_group": "P4/mmm", "property": "Bader charges", "method": {"name": "r²SCAN, with Bader's analysis of the density", "program": "our DFT code", "known_error": "In our tests on over 100 crystals, our DFT code's and VASP's mean charges of an element differed by 0.01 e in the median, and by about 0.3 e at most, in perchlorates, where our DFT code's match a calculation with all the electrons."}, "notes": ["Sites are numbered by element in the order of the structure's list, and are given only where an element's atoms differ by 0.05 e or more.", "A Bader charge is not an oxidation state: in a salt it's usually smaller, and in an alloy it also counts how the atoms share the space.", "Our own script averages the atoms' charges, and gives any maximum of the density on a bond between two like atoms of a non-metal or metalloid to those atoms.", "Electrons between the atoms, as in an electride, count as an atom's unless the density has a maximum there."], "caution": "The crystal's structure or ground state is in some doubt; see the notes after the results.", "structure": {"cell": {"a": 3.588, "c": 19.867}, "sites": [["Ca", "1a", 0, 0, 0], ["Y", "1d", 0.5, 0.5, 0.5], ["Y", "2h", 0.5, 0.5, 0.1474], ["Y", "2h", 0.5, 0.5, 0.3222], ["Zn", "2g", 0, 0, 0.2326], ["Zn", "2g", 0, 0, 0.4106]], "relaxed_in": "r²SCAN", "starting_structure": "a calculated one from the Alexandria database"}, "values": {"mean_charges_e": {"Ca": 1.08, "Y": 1.08, "Zn": -1.63}, "charges_of_unlike_sites_e": {"Y1": 1.49, "Y2": 0.5, "Y3": 1.47, "Zn1": -1.75, "Zn2": -1.5}, "mean_basin_volumes_Å3": {"Ca": 20.0, "Y": 23.7, "Zn": 29.4}}, "ground_state": {"method": "r²SCAN", "program": "our DFT code", "energy_above_hull_meV_per_atom": 31, "magnetic_order": "ferromagnetic", "kind_of_order_is_decided_in_this_method": false}, "notes_on_the_results": {"notes": ["The remaining notes are on the crystal's structure and ground state.", "The magnetic order is undecided, since a rougher run with opposed spins, which are slight within the atomic spheres, ended near or below parallel spins and wasn't followed up. DFT often gives a metal weak moments that the real one lacks, so this one's may not be real."]}, "run_times": {"this_property": ["Our DFT code, r²SCAN single point with Bader charges (10 atoms, 392 k-points, spin-polarised): 37 s on 16 vCPUs (AMD EPYC)."]}}